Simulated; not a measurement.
{"formula": "RbVF4·2H2O", "space_group": "C2/c", "property": "Bader charges", "method": {"name": "r²SCAN+U (U = 1 eV on V), with Bader's analysis of the density", "program": "our DFT code", "known_error": "In our tests on over 100 crystals, our DFT code's and VASP's mean charges of an element differed by 0.01 e in the median, and by about 0.3 e at most, in perchlorates, where our DFT code's match a calculation with all the electrons."}, "notes": ["A Bader charge is not an oxidation state: in a salt it's usually smaller, and in an alloy it also counts how the atoms share the space.", "Our own script averages the atoms' charges, and gives any maximum of the density on a bond between two like atoms of a non-metal or metalloid to those atoms.", "The remaining notes are on the crystal's structure and ground state.", "In our tests on five chlorides and bromides, the gap in r²SCAN with a U was up to 1.5 eV too narrow. We have tested no fluoride, whose gap may be several eV too narrow.", "r²SCAN+U can choose the wrong magnetic order, or give one to a crystal that really has none."], "caution": "The crystal's structure or ground state is in some doubt; see the notes after the results.", "values": {"mean_charges_e": {"Rb": 0.92, "V": 2.1, "O": -1.29, "H": 0.66, "F": -0.77}, "mean_basin_volumes_Å3": {"Rb": 26.3, "V": 7.9, "O": 17.3, "H": 1.5, "F": 16.2}}, "structure": {"cell": {"a": 11.961, "b": 6.289, "c": 9.123, "beta": 124.83}, "sites": [["Rb", "4e", 0, 0.2208, 0.25], ["V", "4c", 0.25, 0.25, 0], ["O", "8f", 0.1291, 0.3667, 0.7402], ["H", "8f", 0.0483, 0.2819, 0.6523], ["H", "8f", 0.177, 0.4063, 0.6846], ["F", "8f", 0.0905, 0.1613, 0.9846], ["F", "8f", 0.2388, 0.4733, 0.5787]], "relaxed_in": "r²SCAN+U (U = 1 eV on V)", "starting_structure": "a measured one from the Crystallography Open Database"}, "ground_state": {"method": "r²SCAN+U", "program": "our DFT code", "energy_above_hull_meV_per_atom": 0, "magnetic_order": "ferromagnetic", "kind_of_order_is_decided_in_this_method": false}, "notes_on_the_results": {"notes": ["The remaining notes are on the crystal's structure and ground state.", "The magnetic order is undecided, since the lowest states are too close to rank with confidence."]}, "run_times": {"this_property": ["Our DFT code, r²SCAN+U single point with Bader charges (24 atoms, 144 k-points, spin-polarised): 35 s on 16 vCPUs (AMD EPYC)."]}}